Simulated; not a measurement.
{"material": "amorphous P₀.₆Ti₀.₄O₂.₃ on GaN", "family": "amorphous insulators on GaN and silicon carbide", "design": {"channel": "GaN", "host": "P", "guest": "Ti", "share": 0.4, "nitrogen": 0}, "what": "one periodic stack of amorphous P₀.₆Ti₀.₄O₂.₃ and GaN(0001), with two interfaces", "formula": "Ga120Ti13H18N120O85P20", "method": "Quenched from the melt with the learned potential PET-MAD, and partly relaxed in r²SCAN with the channel's inner planes held. The barriers use this stack's line-up, HSE06 edges for the channel, and dielectric-dependent PBE0 edges for the vibrating glass. The channel is two mirrored halves, whose backs are capped with hydrogen and face each other across a gap.", "check_against_measurements": {"summary": "Barriers for holes were compared with 18 photoemission values from three groups, mostly of simple oxides on GaN. A change of insulator within one group's values was 0.63 eV off, against 1.03 eV for predicting no change, but among the metal oxides alone it was hardly better than predicting no change. Barriers for electrons failed the same check (1.6 eV off, no better than no change), and oxynitrides, the interface's own dipole and the other properties are unchecked.", "properties": {"barrier for holes": {"bar": "missed, with an error in a change of 0.63 eV, where 0.5 was allowed and predicting no change gives 1.03", "least_change_taken_as_resolved": "0.65 eV"}}, "failed": {"barrier for electrons": "an error in a change of 1.63 eV, against a bar of 0.50 and 1.60 for predicting no change"}}, "known_limit": "Against 12 measured cases on GaN and SiC, ten of this method's conduction edges were within about 0.8 eV, as often high as low. MgO's was about 3 eV too low, and that of an oxide of Al and Ti 1.5 eV too high. So a change in the barrier for electrons between insulators was no better than predicting none.", "caveats": ["By our own rule, a cell is partly crystallised if its cations' strongest Bragg peak is over half a perfect crystal's. Glassy ones have 0.15 to 0.4 of it, and some lie between.", "The hybrid's gaps of these glasses can miss those of real films by about 2 eV either way. Silica's is 9.9 eV against a measured 8.9 (Afanas'ev and Stesmans, 2000), and MgO's barriers on GaN are 2.3 eV for holes and 0.1 for electrons, against a measured 1.2 and 2.8 (Supardan and colleagues, 2019)."], "quench_ps": 13.8, "partly_crystallised": false, "strongest_bragg_peak_of_the_cations": 0.295, "barriers_ev": {"electrons": 1.663, "holes": 1.489}, "r2scan_gap_at_one_k_point_ev": 2.239, "largest_force_left_ev_angstrom": 0.127, "structure_from_learned_potential": {"lattice_angstrom": [[9.567, 5.524, 0.0], [-9.567, 5.524, 0.0], [0.0, 0.0, 45.855]], "sites_fractional": [["Ga", 0.9964, 0.498, 0.6101], ["Ga", 0.1634, 0.8311, 0.6096], ["Ga", 0.998, 0.999, 0.6111], ["Ga", 0.1646, 0.3354, 0.6119], ["Ga", 0.33, 0.6646, 0.6113], ["Ga", 0.3316, 0.1617, 0.6135], ["Ga", 0.4975, 0.5044, 0.6091], ["Ga", 0.667, 0.8253, 0.6118], ["Ga", 0.4935, 0.9934, 0.6122], ["Ga", 0.6603, 0.33, 0.615], ["Ga", 0.8337, 0.661, 0.6113], ["Ga", 0.8294, 0.1645, 0.6115], ["N", 0.1629, 0.6649, 0.5963], ["N", 0.3314, 0.0001, 0.5967], ["N", 0.1673, 0.1677, 0.5999], ["N", 0.3278, 0.4977, 0.5964], ["N", 0.5009, 0.8292, 0.5986], ["N", 0.4959, 0.3326, 0.5993], ["N", 0.6723, 0.6646, 0.5961], ["N", 0.831, 0.9998, 0.5977], ["N", 0.6613, 0.1641, 0.5995], ["N", 0.8267, 0.4906, 0.598], ["N", 0.9951, 0.8318, 0.5974], ["N", 0.9955, 0.3286, 0.5975], ["Ga", 0.1664, 0.6665, 0.5546], ["Ga", 0.3334, 0.0005, 0.555], ["Ga", 0.1676, 0.1673, 0.556], ["Ga", 0.3323, 0.4998, 0.5546], ["Ga", 0.5003, 0.8327, 0.5557], ["Ga", 0.4998, 0.3327, 0.556], ["Ga", 0.6681, 0.667, 0.5545], ["Ga", 0.8329, 0.0001, 0.5553], ["Ga", 0.6658, 0.1667, 0.5561], ["Ga", 0.8318, 0.4982, 0.5554], ["Ga", 0.999, 0.8329, 0.555], ["Ga", 0.9995, 0.3325, 0.5551], ["N", 0.0, 0.5, 0.5413], ["N", 0.1667, 0.8333, 0.5413], ["N", 0.0, 0.0, 0.5413], ["N", 0.1667, 0.3333, 0.5413], ["N", 0.3333, 0.6667, 0.5413], ["N", 0.3333, 0.1667, 0.5413], ["N", 0.5, 0.5, 0.5413], ["N", 0.6667, 0.8333, 0.5413], ["N", 0.5, 0.0, 0.5413], ["N", 0.6667, 0.3333, 0.5413], ["N", 0.8333, 0.6667, 0.5413], ["N", 0.8333, 0.1667, 0.5413], ["Ga", 0.0, 0.5, 0.4986], ["Ga", 0.1667, 0.8333, 0.4986], ["Ga", 0.0, 0.0, 0.4986], ["Ga", 0.1667, 0.3333, 0.4986], ["Ga", 0.3333, 0.6667, 0.4986], ["Ga", 0.3333, 0.1667, 0.4986], ["Ga", 0.5, 0.5, 0.4986], ["Ga", 0.6667, 0.8333, 0.4986], ["Ga", 0.5, 0.0, 0.4986], ["Ga", 0.6667, 0.3333, 0.4986], ["Ga", 0.8333, 0.6667, 0.4986], ["Ga", 0.8333, 0.1667, 0.4986], ["N", 0.1667, 0.6667, 0.4846], ["N", 0.3333, 1.0, 0.4846], ["N", 0.1667, 0.1667, 0.4846], ["N", 0.3333, 0.5, 0.4846], ["N", 0.5, 0.8333, 0.4846], ["N", 0.5, 0.3333, 0.4846], ["N", 0.6667, 0.6667, 0.4846], ["N", 0.8333, 1.0, 0.4846], ["N", 0.6667, 0.1667, 0.4846], ["N", 0.8333, 0.5, 0.4846], ["N", 0.0, 0.8333, 0.4846], ["N", 1.0, 0.3333, 0.4846], ["Ga", 0.1667, 0.6667, 0.442], ["Ga", 0.3333, 1.0, 0.442], ["Ga", 0.1667, 0.1667, 0.442], ["Ga", 0.3333, 0.5, 0.442], ["Ga", 0.5, 0.8333, 0.442], ["Ga", 0.5, 0.3333, 0.442], ["Ga", 0.6667, 0.6667, 0.442], ["Ga", 0.8333, 1.0, 0.442], ["Ga", 0.6667, 0.1667, 0.442], ["Ga", 0.8333, 0.5, 0.442], ["Ga", 0.0, 0.8333, 0.442], ["Ga", 1.0, 0.3333, 0.442], ["N", 0.0, 0.5, 0.428], ["N", 0.1667, 0.8333, 0.428], ["N", 0.0, 0.0, 0.428], ["N", 0.1667, 0.3333, 0.428], ["N", 0.3333, 0.6667, 0.428], ["N", 0.3333, 0.1667, 0.428], ["N", 0.5, 0.5, 0.428], ["N", 0.6667, 0.8333, 0.428], ["N", 0.5, 0.0, 0.428], ["N", 0.6667, 0.3333, 0.428], ["N", 0.8333, 0.6667, 0.428], ["N", 0.8333, 0.1667, 0.428], ["Ga", 0.0, 0.5, 0.3853], ["Ga", 0.1667, 0.8333, 0.3853], ["Ga", 0.0, 0.0, 0.3853], ["Ga", 0.1667, 0.3333, 0.3853], ["Ga", 0.3333, 0.6667, 0.3853], ["Ga", 0.3333, 0.1667, 0.3853], ["Ga", 0.5, 0.5, 0.3853], ["Ga", 0.6667, 0.8333, 0.3853], ["Ga", 0.5, 0.0, 0.3853], ["Ga", 0.6667, 0.3333, 0.3853], ["Ga", 0.8333, 0.6667, 0.3853], ["Ga", 0.8333, 0.1667, 0.3853], ["N", 0.1667, 0.6667, 0.3714], ["N", 0.3333, 1.0, 0.3714], ["N", 0.1667, 0.1667, 0.3714], ["N", 0.3333, 0.5, 0.3714], ["N", 0.5, 0.8333, 0.3714], ["N", 0.5, 0.3333, 0.3714], ["N", 0.6667, 0.6667, 0.3714], ["N", 0.8333, 1.0, 0.3714], ["N", 0.6667, 0.1667, 0.3714], ["N", 0.8333, 0.5, 0.3714], ["N", 0.0, 0.8333, 0.3714], ["N", 1.0, 0.3333, 0.3714], ["H", 0.3333, 1.0, 0.3491], ["H", 0.1667, 0.1667, 0.3491], ["H", 0.3333, 0.5, 0.3491], ["H", 0.5, 0.8333, 0.3491], ["H", 0.6667, 0.6667, 0.3491], ["H", 0.6667, 0.1667, 0.3491], ["H", 0.8333, 0.5, 0.3491], ["H", 0.0, 0.8333, 0.3491], ["H", 1.0, 0.3333, 0.3491], ["Ga", 0.0042, 0.5016, 0.0005], ["Ga", 0.1704, 0.8325, 0.0], ["Ga", 0.0026, 0.0001, 0.0014], ["Ga", 0.1577, 0.3294, 0.9987], ["Ga", 0.3367, 0.6666, 0.9979], ["Ga", 0.34, 0.1689, 0.0014], ["Ga", 0.5002, 0.4939, 0.0004], ["Ga", 0.6698, 0.8306, 0.0009], ["Ga", 0.5008, 0.0001, 0.0008], ["Ga", 0.671, 0.3334, 0.0027], ["Ga", 0.8377, 0.6658, 0.9991], ["Ga", 0.8298, 0.1594, 0.0017], ["N", 0.1729, 0.6678, 0.0141], ["N", 0.3345, 0.0, 0.0144], ["N", 0.1695, 0.1687, 0.0129], ["N", 0.3303, 0.4956, 0.012], ["N", 0.5026, 0.8316, 0.0135], ["N", 0.5045, 0.3331, 0.016], ["N", 0.6681, 0.6623, 0.013], ["N", 0.8354, 0.9967, 0.0157], ["N", 0.6673, 0.1639, 0.0152], ["N", 0.8394, 0.5026, 0.0147], ["N", 0.004, 0.8342, 0.0135], ["N", 0.994, 0.3292, 0.0146], ["Ga", 0.168, 0.667, 0.0564], ["Ga", 0.3335, 0.9999, 0.0567], ["Ga", 0.1672, 0.1675, 0.0563], ["Ga", 0.3326, 0.4995, 0.0557], ["Ga", 0.5001, 0.8328, 0.0563], ["Ga", 0.5007, 0.3335, 0.0576], ["Ga", 0.6673, 0.6659, 0.0562], ["Ga", 0.8335, 0.9996, 0.0574], ["Ga", 0.6668, 0.1661, 0.0573], ["Ga", 0.8348, 0.5008, 0.0569], ["Ga", 0.0007, 0.8332, 0.0564], ["Ga", 0.9991, 0.3329, 0.0568], ["N", 0.0, 0.5, 0.0706], ["N", 0.1667, 0.8333, 0.0706], ["N", 0.0, 0.0, 0.0706], ["N", 0.1667, 0.3333, 0.0706], ["N", 0.3333, 0.6667, 0.0706], ["N", 0.3333, 0.1667, 0.0706], ["N", 0.5, 0.5, 0.0706], ["N", 0.6667, 0.8333, 0.0706], ["N", 0.5, 0.0, 0.0706], ["N", 0.6667, 0.3333, 0.0706], ["N", 0.8333, 0.6667, 0.0706], ["N", 0.8333, 0.1667, 0.0706], ["Ga", 0.0, 0.5, 0.1133], ["Ga", 0.1667, 0.8333, 0.1133], ["Ga", 0.0, 0.0, 0.1133], ["Ga", 0.1667, 0.3333, 0.1133], ["Ga", 0.3333, 0.6667, 0.1133], ["Ga", 0.3333, 0.1667, 0.1133], ["Ga", 0.5, 0.5, 0.1133], ["Ga", 0.6667, 0.8333, 0.1133], ["Ga", 0.5, 0.0, 0.1133], ["Ga", 0.6667, 0.3333, 0.1133], ["Ga", 0.8333, 0.6667, 0.1133], ["Ga", 0.8333, 0.1667, 0.1133], ["N", 0.1667, 0.6667, 0.1272], ["N", 0.3333, 1.0, 0.1272], ["N", 0.1667, 0.1667, 0.1272], ["N", 0.3333, 0.5, 0.1272], ["N", 0.5, 0.8333, 0.1272], ["N", 0.5, 0.3333, 0.1272], ["N", 0.6667, 0.6667, 0.1272], ["N", 0.8333, 1.0, 0.1272], ["N", 0.6667, 0.1667, 0.1272], ["N", 0.8333, 0.5, 0.1272], ["N", 0.0, 0.8333, 0.1272], ["N", 1.0, 0.3333, 0.1272], ["Ga", 0.1667, 0.6667, 0.1699], ["Ga", 0.3333, 1.0, 0.1699], ["Ga", 0.1667, 0.1667, 0.1699], ["Ga", 0.3333, 0.5, 0.1699], ["Ga", 0.5, 0.8333, 0.1699], ["Ga", 0.5, 0.3333, 0.1699], ["Ga", 0.6667, 0.6667, 0.1699], ["Ga", 0.8333, 1.0, 0.1699], ["Ga", 0.6667, 0.1667, 0.1699], ["Ga", 0.8333, 0.5, 0.1699], ["Ga", 0.0, 0.8333, 0.1699], ["Ga", 1.0, 0.3333, 0.1699], ["N", 0.0, 0.5, 0.1839], ["N", 0.1667, 0.8333, 0.1839], ["N", 0.0, 0.0, 0.1839], ["N", 0.1667, 0.3333, 0.1839], ["N", 0.3333, 0.6667, 0.1839], ["N", 0.3333, 0.1667, 0.1839], ["N", 0.5, 0.5, 0.1839], ["N", 0.6667, 0.8333, 0.1839], ["N", 0.5, 0.0, 0.1839], ["N", 0.6667, 0.3333, 0.1839], ["N", 0.8333, 0.6667, 0.1839], ["N", 0.8333, 0.1667, 0.1839], ["Ga", 0.0, 0.5, 0.2266], ["Ga", 0.1667, 0.8333, 0.2266], ["Ga", 0.0, 0.0, 0.2266], ["Ga", 0.1667, 0.3333, 0.2266], ["Ga", 0.3333, 0.6667, 0.2266], ["Ga", 0.3333, 0.1667, 0.2266], ["Ga", 0.5, 0.5, 0.2266], ["Ga", 0.6667, 0.8333, 0.2266], ["Ga", 0.5, 0.0, 0.2266], ["Ga", 0.6667, 0.3333, 0.2266], ["Ga", 0.8333, 0.6667, 0.2266], ["Ga", 0.8333, 0.1667, 0.2266], ["N", 0.1667, 0.6667, 0.2405], ["N", 0.3333, 1.0, 0.2405], ["N", 0.1667, 0.1667, 0.2405], ["N", 0.3333, 0.5, 0.2405], ["N", 0.5, 0.8333, 0.2405], ["N", 0.5, 0.3333, 0.2405], ["N", 0.6667, 0.6667, 0.2405], ["N", 0.8333, 1.0, 0.2405], ["N", 0.6667, 0.1667, 0.2405], ["N", 0.8333, 0.5, 0.2405], ["N", 0.0, 0.8333, 0.2405], ["N", 1.0, 0.3333, 0.2405], ["H", 0.3333, 1.0, 0.2628], ["H", 0.1667, 0.1667, 0.2628], ["H", 0.3333, 0.5, 0.2628], ["H", 0.5, 0.8333, 0.2628], ["H", 0.6667, 0.6667, 0.2628], ["H", 0.6667, 0.1667, 0.2628], ["H", 0.8333, 0.5, 0.2628], ["H", 0.0, 0.8333, 0.2628], ["H", 1.0, 0.3333, 0.2628], ["P", 0.0456, 0.3957, 0.9423], ["Ti", 0.4996, 0.7093, 0.7236], ["O", 0.8598, 0.7821, 0.9175], ["Ti", 0.8316, 0.6327, 0.688], ["O", 0.182, 0.6383, 0.8067], ["O", 0.1273, 0.8437, 0.8404], ["O", 0.8293, 0.0084, 0.6916], ["O", 0.82, 0.5321, 0.915], ["O", 0.1773, 0.9598, 0.706], ["O", 0.4029, 0.8866, 0.787], ["O", 0.6384, 0.5995, 0.6871], ["O", 0.937, 0.5425, 0.8245], ["O", 0.6499, 0.3243, 0.7547], ["O", 0.9763, 0.2564, 0.698], ["O", 0.4173, 0.5074, 0.8167], ["O", 0.8799, 0.8247, 0.6907], ["P", 0.2113, 0.8284, 0.9279], ["O", 0.2253, 0.3571, 0.735], ["O", 0.1921, 0.2765, 0.8267], ["O", 0.0377, 0.9797, 0.8111], ["P", 0.8988, 0.681, 0.9281], ["O", 0.5782, 0.1415, 0.7984], ["O", 0.8886, 0.3575, 0.7375], ["O", 0.1033, 0.2081, 0.8908], ["Ti", 0.7258, 0.3442, 0.9266], ["O", 0.78, 0.9008, 0.7947], ["O", 0.1466, 0.5155, 0.6948], ["O", 0.5266, 0.8442, 0.9173], ["O", 0.0015, 0.6971, 0.7097], ["O", 0.2679, 0.7226, 0.9203], ["Ti", 0.8176, 0.5795, 0.8005], ["O", 0.4167, 0.3162, 0.7139], ["Ti", 0.2476, 0.7176, 0.7696], ["O", 0.3399, 0.1343, 0.655], ["O", 0.2702, 0.641, 0.6498], ["P", 0.8624, 0.9184, 0.6695], ["O", 0.3189, 0.3252, 0.9274], ["O", 0.3875, 0.0949, 0.7671], ["O", 0.7189, 0.8372, 0.961], ["O", 0.7196, 0.1476, 0.7037], ["O", 0.3607, 0.386, 0.8658], ["P", 0.1477, 0.8186, 0.717], ["O", 0.6611, 0.4342, 0.8067], ["O", 0.8667, 0.7365, 0.8263], ["O", 0.8258, 0.0041, 0.9167], ["O", 0.7938, 0.0851, 0.9621], ["O", 0.5704, 0.0383, 0.7477], ["O", 0.084, 0.3007, 0.9607], ["P", 0.8385, 0.9771, 0.9493], ["O", 0.971, 0.9279, 0.8633], ["O", 0.0732, 0.5198, 0.9626], ["O", 0.3907, 0.7216, 0.748], ["O", 0.5436, 0.3283, 0.9205], ["O", 0.4807, 0.5437, 0.7397], ["O", 0.4758, 0.0912, 0.7013], ["Ti", 0.626, 0.0256, 0.9323], ["O", 0.2599, 0.7984, 0.7008], ["O", 0.7038, 0.3367, 0.9641], ["P", 0.0521, 0.5092, 0.8185], ["Ti", 0.0281, 0.2681, 0.8246], ["Ti", 0.9476, 0.0641, 0.8811], ["O", 0.5197, 0.013, 0.9613], ["O", 0.4107, 0.2711, 0.8229], ["Ti", 0.51, 0.2774, 0.7882], ["O", 0.1378, 0.4421, 0.9154], ["O", 0.624, 0.3156, 0.6553], ["O", 0.844, 0.6258, 0.6505], ["O", 0.3967, 0.6755, 0.9592], ["O", 0.7396, 0.6693, 0.7731], ["O", 0.8759, 0.5426, 0.7647], ["O", 0.1634, 0.3794, 0.6514], ["O", 0.5145, 0.6257, 0.6408], ["O", 0.0553, 0.7262, 0.9187], ["O", 0.2118, 0.8376, 0.9614], ["P", 0.5657, 0.034, 0.7134], ["O", 0.2864, 0.9595, 0.9121], ["P", 0.4794, 0.0354, 0.7762], ["O", 0.1414, 0.5476, 0.752], ["O", 0.9338, 0.9221, 0.7597], ["P", 0.398, 0.7058, 0.9263], ["P", 0.5031, 0.5566, 0.6705], ["O", 0.5143, 0.4634, 0.9614], ["Ti", 0.0814, 0.4066, 0.7278], ["O", 0.9977, 0.3814, 0.7976], ["P", 0.8415, 0.1533, 0.6849], ["P", 0.3568, 0.372, 0.8314], ["Ti", 0.2645, 0.3923, 0.8977], ["P", 0.0045, 0.8584, 0.8376], ["O", 0.9808, 0.009, 0.9606], ["O", 0.9935, 0.0138, 0.652], ["O", 0.435, 0.4018, 0.6613], ["Ti", 0.4764, 0.2633, 0.6784], ["O", 0.4455, 0.954, 0.6503], ["O", 0.379, 0.1963, 0.9623], ["O", 0.5414, 0.8935, 0.7041], ["O", 0.6824, 0.8245, 0.7421], ["O", 0.7687, 0.4714, 0.7126], ["O", 0.8157, 0.1645, 0.653], ["P", 0.7948, 0.4216, 0.7424], ["P", 0.9453, 0.0017, 0.7896], ["O", 0.3943, 0.3294, 0.7678], ["O", 0.1691, 0.8099, 0.7506], ["P", 0.1481, 0.505, 0.6615], ["O", 0.6526, 0.1638, 0.9101], ["O", 0.9042, 0.135, 0.8497], ["Ti", 0.3006, 0.9384, 0.6712], ["O", 0.0845, 0.4435, 0.8453], ["O", 0.394, 0.5918, 0.9074], ["O", 0.1545, 0.8458, 0.6487], ["O", 0.4167, 0.5972, 0.69], ["O", 0.8957, 0.3253, 0.9319], ["P", 0.7672, 0.8104, 0.7656], ["O", 0.7348, 0.8466, 0.6502], ["P", 0.4438, 0.3277, 0.943], ["O", 0.0082, 0.4871, 0.6504], ["O", 0.8962, 0.6644, 0.9618], ["O", 0.9826, 0.1499, 0.7874], ["P", 0.3772, 0.3847, 0.7384]]}, "structure_after_r2scan": {"lattice_angstrom": [[9.567, 5.524, 0.0], [-9.567, 5.524, 0.0], [0.0, 0.0, 45.855]], "sites_fractional": [["Ga", 0.9981, 0.5006, 0.6103], ["Ga", 0.1648, 0.8339, 0.6098], ["Ga", 0.999, 0.0031, 0.6112], ["Ga", 0.1657, 0.339, 0.6125], ["Ga", 0.3335, 0.6684, 0.6116], ["Ga", 0.3328, 0.1644, 0.6128], ["Ga", 0.4973, 0.5036, 0.6117], ["Ga", 0.6655, 0.8249, 0.6128], ["Ga", 0.4953, 0.9973, 0.6118], ["Ga", 0.6622, 0.3329, 0.6144], ["Ga", 0.8354, 0.6643, 0.6117], ["Ga", 0.8304, 0.1668, 0.6115], ["N", 0.1643, 0.6676, 0.5965], ["N", 0.3321, 0.0022, 0.5966], ["N", 0.1684, 0.1714, 0.5997], ["N", 0.3309, 0.5002, 0.5972], ["N", 0.5022, 0.8336, 0.5984], ["N", 0.4973, 0.3338, 0.5989], ["N", 0.6711, 0.6633, 0.5971], ["N", 0.8308, 0.0013, 0.5979], ["N", 0.6635, 0.1674, 0.5992], ["N", 0.8292, 0.4945, 0.5982], ["N", 0.9965, 0.8353, 0.5977], ["N", 0.997, 0.3312, 0.5977], ["Ga", 0.1666, 0.6669, 0.5547], ["Ga", 0.3335, 0.0007, 0.5549], ["Ga", 0.1677, 0.1679, 0.556], ["Ga", 0.3331, 0.5001, 0.5552], ["Ga", 0.5006, 0.8334, 0.5557], ["Ga", 0.4999, 0.3334, 0.556], ["Ga", 0.6676, 0.6665, 0.5552], ["Ga", 0.8326, 0.0002, 0.5555], ["Ga", 0.6661, 0.1671, 0.556], ["Ga", 0.8322, 0.4989, 0.5555], ["Ga", 0.999, 0.8333, 0.5552], ["Ga", 0.9998, 0.3327, 0.5553], ["N", 0.0, 0.5, 0.5413], ["N", 0.1667, 0.8333, 0.5413], ["N", 0.0, 0.0, 0.5413], ["N", 0.1667, 0.3333, 0.5413], ["N", 0.3333, 0.6667, 0.5413], ["N", 0.3333, 0.1667, 0.5413], ["N", 0.5, 0.5, 0.5413], ["N", 0.6667, 0.8333, 0.5413], ["N", 0.5, 0.0, 0.5413], ["N", 0.6667, 0.3333, 0.5413], ["N", 0.8333, 0.6667, 0.5413], ["N", 0.8333, 0.1667, 0.5413], ["Ga", 0.0, 0.5, 0.4986], ["Ga", 0.1667, 0.8333, 0.4986], ["Ga", 0.0, 0.0, 0.4986], ["Ga", 0.1667, 0.3333, 0.4986], ["Ga", 0.3333, 0.6667, 0.4986], ["Ga", 0.3333, 0.1667, 0.4986], ["Ga", 0.5, 0.5, 0.4986], ["Ga", 0.6667, 0.8333, 0.4986], ["Ga", 0.5, 0.0, 0.4986], ["Ga", 0.6667, 0.3333, 0.4986], ["Ga", 0.8333, 0.6667, 0.4986], ["Ga", 0.8333, 0.1667, 0.4986], ["N", 0.1667, 0.6667, 0.4846], ["N", 0.3333, 1.0, 0.4846], ["N", 0.1667, 0.1667, 0.4846], ["N", 0.3333, 0.5, 0.4846], ["N", 0.5, 0.8333, 0.4846], ["N", 0.5, 0.3333, 0.4846], ["N", 0.6667, 0.6667, 0.4846], ["N", 0.8333, 1.0, 0.4846], ["N", 0.6667, 0.1667, 0.4846], ["N", 0.8333, 0.5, 0.4846], ["N", 0.0, 0.8333, 0.4846], ["N", 1.0, 0.3333, 0.4846], ["Ga", 0.1667, 0.6667, 0.442], ["Ga", 0.3333, 1.0, 0.442], ["Ga", 0.1667, 0.1667, 0.442], ["Ga", 0.3333, 0.5, 0.442], ["Ga", 0.5, 0.8333, 0.442], ["Ga", 0.5, 0.3333, 0.442], ["Ga", 0.6667, 0.6667, 0.442], ["Ga", 0.8333, 1.0, 0.442], ["Ga", 0.6667, 0.1667, 0.442], ["Ga", 0.8333, 0.5, 0.442], ["Ga", 0.0, 0.8333, 0.442], ["Ga", 1.0, 0.3333, 0.442], ["N", 0.0, 0.5, 0.428], ["N", 0.1667, 0.8333, 0.428], ["N", 0.0, 0.0, 0.428], ["N", 0.1667, 0.3333, 0.428], ["N", 0.3333, 0.6667, 0.428], ["N", 0.3333, 0.1667, 0.428], ["N", 0.5, 0.5, 0.428], ["N", 0.6667, 0.8333, 0.428], ["N", 0.5, 0.0, 0.428], ["N", 0.6667, 0.3333, 0.428], ["N", 0.8333, 0.6667, 0.428], ["N", 0.8333, 0.1667, 0.428], ["Ga", 0.0, 0.5, 0.3853], ["Ga", 0.1667, 0.8333, 0.3853], ["Ga", 0.0, 0.0, 0.3853], ["Ga", 0.1667, 0.3333, 0.3853], ["Ga", 0.3333, 0.6667, 0.3853], ["Ga", 0.3333, 0.1667, 0.3853], ["Ga", 0.5, 0.5, 0.3853], ["Ga", 0.6667, 0.8333, 0.3853], ["Ga", 0.5, 0.0, 0.3853], ["Ga", 0.6667, 0.3333, 0.3853], ["Ga", 0.8333, 0.6667, 0.3853], ["Ga", 0.8333, 0.1667, 0.3853], ["N", 0.1667, 0.6667, 0.3714], ["N", 0.3333, 1.0, 0.3714], ["N", 0.1667, 0.1667, 0.3714], ["N", 0.3333, 0.5, 0.3714], ["N", 0.5, 0.8333, 0.3714], ["N", 0.5, 0.3333, 0.3714], ["N", 0.6667, 0.6667, 0.3714], ["N", 0.8333, 1.0, 0.3714], ["N", 0.6667, 0.1667, 0.3714], ["N", 0.8333, 0.5, 0.3714], ["N", 0.0, 0.8333, 0.3714], ["N", 1.0, 0.3333, 0.3714], ["H", 0.3333, 1.0, 0.3491], ["H", 0.1667, 0.1667, 0.3491], ["H", 0.3333, 0.5, 0.3491], ["H", 0.5, 0.8333, 0.3491], ["H", 0.6667, 0.6667, 0.3491], ["H", 0.6667, 0.1667, 0.3491], ["H", 0.8333, 0.5, 0.3491], ["H", 0.0, 0.8333, 0.3491], ["H", 1.0, 0.3333, 0.3491], ["Ga", 0.0027, 0.5024, 0.0003], ["Ga", 0.1695, 0.8347, 0.0001], ["Ga", 0.0015, 0.0013, 0.0009], ["Ga", 0.1577, 0.3317, 0.9983], ["Ga", 0.3362, 0.6692, 0.9976], ["Ga", 0.3404, 0.172, 0.0003], ["Ga", 0.5012, 0.4972, 0.0005], ["Ga", 0.6693, 0.8323, 0.0008], ["Ga", 0.5004, 0.0023, 0.0009], ["Ga", 0.6717, 0.3349, 0.0022], ["Ga", 0.838, 0.6677, 0.9989], ["Ga", 0.8291, 0.1609, 0.0019], ["N", 0.1719, 0.669, 0.0137], ["N", 0.3341, 0.0032, 0.0141], ["N", 0.1693, 0.1703, 0.0124], ["N", 0.3307, 0.4982, 0.0117], ["N", 0.502, 0.8332, 0.0133], ["N", 0.5051, 0.3349, 0.0155], ["N", 0.669, 0.6652, 0.0131], ["N", 0.8351, 0.998, 0.0157], ["N", 0.6674, 0.1659, 0.0153], ["N", 0.8389, 0.5047, 0.0145], ["N", 0.0034, 0.836, 0.0136], ["N", 0.9944, 0.331, 0.0145], ["Ga", 0.1679, 0.6671, 0.0562], ["Ga", 0.3334, 0.0006, 0.0565], ["Ga", 0.1672, 0.1676, 0.056], ["Ga", 0.3324, 0.4998, 0.0555], ["Ga", 0.4999, 0.833, 0.0562], ["Ga", 0.5007, 0.3334, 0.0573], ["Ga", 0.6675, 0.6663, 0.0562], ["Ga", 0.8335, 0.9997, 0.0574], ["Ga", 0.6668, 0.1665, 0.0573], ["Ga", 0.8346, 0.5011, 0.0567], ["Ga", 0.0005, 0.8335, 0.0563], ["Ga", 0.9991, 0.3332, 0.0567], ["N", 0.0, 0.5, 0.0706], ["N", 0.1667, 0.8333, 0.0706], ["N", 0.0, 0.0, 0.0706], ["N", 0.1667, 0.3333, 0.0706], ["N", 0.3333, 0.6667, 0.0706], ["N", 0.3333, 0.1667, 0.0706], ["N", 0.5, 0.5, 0.0706], ["N", 0.6667, 0.8333, 0.0706], ["N", 0.5, 0.0, 0.0706], ["N", 0.6667, 0.3333, 0.0706], ["N", 0.8333, 0.6667, 0.0706], ["N", 0.8333, 0.1667, 0.0706], ["Ga", 0.0, 0.5, 0.1133], ["Ga", 0.1667, 0.8333, 0.1133], ["Ga", 0.0, 0.0, 0.1133], ["Ga", 0.1667, 0.3333, 0.1133], ["Ga", 0.3333, 0.6667, 0.1133], ["Ga", 0.3333, 0.1667, 0.1133], ["Ga", 0.5, 0.5, 0.1133], ["Ga", 0.6667, 0.8333, 0.1133], ["Ga", 0.5, 0.0, 0.1133], ["Ga", 0.6667, 0.3333, 0.1133], ["Ga", 0.8333, 0.6667, 0.1133], ["Ga", 0.8333, 0.1667, 0.1133], ["N", 0.1667, 0.6667, 0.1272], ["N", 0.3333, 1.0, 0.1272], ["N", 0.1667, 0.1667, 0.1272], ["N", 0.3333, 0.5, 0.1272], ["N", 0.5, 0.8333, 0.1272], ["N", 0.5, 0.3333, 0.1272], ["N", 0.6667, 0.6667, 0.1272], ["N", 0.8333, 1.0, 0.1272], ["N", 0.6667, 0.1667, 0.1272], ["N", 0.8333, 0.5, 0.1272], ["N", 0.0, 0.8333, 0.1272], ["N", 1.0, 0.3333, 0.1272], ["Ga", 0.1667, 0.6667, 0.1699], ["Ga", 0.3333, 1.0, 0.1699], ["Ga", 0.1667, 0.1667, 0.1699], ["Ga", 0.3333, 0.5, 0.1699], ["Ga", 0.5, 0.8333, 0.1699], ["Ga", 0.5, 0.3333, 0.1699], ["Ga", 0.6667, 0.6667, 0.1699], ["Ga", 0.8333, 1.0, 0.1699], ["Ga", 0.6667, 0.1667, 0.1699], ["Ga", 0.8333, 0.5, 0.1699], ["Ga", 0.0, 0.8333, 0.1699], ["Ga", 1.0, 0.3333, 0.1699], ["N", 0.0, 0.5, 0.1839], ["N", 0.1667, 0.8333, 0.1839], ["N", 0.0, 0.0, 0.1839], ["N", 0.1667, 0.3333, 0.1839], ["N", 0.3333, 0.6667, 0.1839], ["N", 0.3333, 0.1667, 0.1839], ["N", 0.5, 0.5, 0.1839], ["N", 0.6667, 0.8333, 0.1839], ["N", 0.5, 0.0, 0.1839], ["N", 0.6667, 0.3333, 0.1839], ["N", 0.8333, 0.6667, 0.1839], ["N", 0.8333, 0.1667, 0.1839], ["Ga", 0.0, 0.5, 0.2266], ["Ga", 0.1667, 0.8333, 0.2266], ["Ga", 0.0, 0.0, 0.2266], ["Ga", 0.1667, 0.3333, 0.2266], ["Ga", 0.3333, 0.6667, 0.2266], ["Ga", 0.3333, 0.1667, 0.2266], ["Ga", 0.5, 0.5, 0.2266], ["Ga", 0.6667, 0.8333, 0.2266], ["Ga", 0.5, 0.0, 0.2266], ["Ga", 0.6667, 0.3333, 0.2266], ["Ga", 0.8333, 0.6667, 0.2266], ["Ga", 0.8333, 0.1667, 0.2266], ["N", 0.1667, 0.6667, 0.2405], ["N", 0.3333, 1.0, 0.2405], ["N", 0.1667, 0.1667, 0.2405], ["N", 0.3333, 0.5, 0.2405], ["N", 0.5, 0.8333, 0.2405], ["N", 0.5, 0.3333, 0.2405], ["N", 0.6667, 0.6667, 0.2405], ["N", 0.8333, 1.0, 0.2405], ["N", 0.6667, 0.1667, 0.2405], ["N", 0.8333, 0.5, 0.2405], ["N", 0.0, 0.8333, 0.2405], ["N", 1.0, 0.3333, 0.2405], ["H", 0.3333, 1.0, 0.2628], ["H", 0.1667, 0.1667, 0.2628], ["H", 0.3333, 0.5, 0.2628], ["H", 0.5, 0.8333, 0.2628], ["H", 0.6667, 0.6667, 0.2628], ["H", 0.6667, 0.1667, 0.2628], ["H", 0.8333, 0.5, 0.2628], ["H", 0.0, 0.8333, 0.2628], ["H", 1.0, 0.3333, 0.2628], ["P", 0.0417, 0.3963, 0.9416], ["Ti", 0.5006, 0.726, 0.723], ["O", 0.821, 0.7561, 0.9159], ["Ti", 0.8407, 0.6554, 0.6887], ["O", 0.1812, 0.6559, 0.808], ["O", 0.1325, 0.8776, 0.8353], ["O", 0.8343, 0.0228, 0.6914], ["O", 0.843, 0.5366, 0.915], ["O", 0.185, 0.9745, 0.7061], ["O", 0.4073, 0.9044, 0.7874], ["O", 0.6486, 0.6354, 0.6868], ["O", 0.9391, 0.5705, 0.827], ["O", 0.6539, 0.3442, 0.7554], ["O", 0.9799, 0.2713, 0.6984], ["O", 0.4206, 0.5309, 0.8145], ["O", 0.8997, 0.8488, 0.6914], ["P", 0.2095, 0.8459, 0.928], ["O", 0.2277, 0.3743, 0.7342], ["O", 0.1905, 0.3037, 0.8237], ["O", 0.0251, 0.0125, 0.813], ["P", 0.8923, 0.6851, 0.9275], ["O", 0.5796, 0.1605, 0.7985], ["O", 0.8912, 0.383, 0.7367], ["O", 0.1051, 0.227, 0.8902], ["Ti", 0.731, 0.3499, 0.9261], ["O", 0.768, 0.9196, 0.7943], ["O", 0.1503, 0.5304, 0.6952], ["O", 0.5165, 0.8567, 0.9174], ["O", 0.0119, 0.7101, 0.709], ["O", 0.2552, 0.7324, 0.9186], ["Ti", 0.818, 0.602, 0.8019], ["O", 0.4191, 0.3431, 0.7107], ["Ti", 0.2509, 0.7319, 0.7707], ["O", 0.3446, 0.1538, 0.6547], ["O", 0.27, 0.6521, 0.6497], ["P", 0.8767, 0.9381, 0.6698], ["O", 0.3302, 0.3457, 0.9255], ["O", 0.3898, 0.1112, 0.7669], ["O", 0.7098, 0.8414, 0.9605], ["O", 0.7249, 0.1637, 0.7039], ["O", 0.3561, 0.4071, 0.8636], ["P", 0.1564, 0.8332, 0.7168], ["O", 0.6624, 0.4542, 0.8074], ["O", 0.8664, 0.7643, 0.8266], ["O", 0.8241, 0.0084, 0.9167], ["O", 0.7922, 0.09, 0.9624], ["O", 0.5735, 0.0565, 0.7479], ["O", 0.0871, 0.307, 0.9601], ["P", 0.8325, 0.9798, 0.9493], ["O", 0.9796, 0.9486, 0.8649], ["O", 0.0547, 0.5156, 0.9615], ["O", 0.3947, 0.7404, 0.7479], ["O", 0.5537, 0.3458, 0.9205], ["O", 0.4834, 0.5619, 0.7395], ["O", 0.4825, 0.1115, 0.7012], ["Ti", 0.6235, 0.0355, 0.9327], ["O", 0.2693, 0.815, 0.7005], ["O", 0.7114, 0.3398, 0.9637], ["P", 0.0493, 0.5313, 0.8204], ["Ti", 0.0227, 0.2884, 0.8254], ["Ti", 0.9482, 0.0818, 0.8814], ["O", 0.5181, 0.0248, 0.9618], ["O", 0.4066, 0.2922, 0.8211], ["Ti", 0.512, 0.2955, 0.7877], ["O", 0.1398, 0.455, 0.9157], ["O", 0.6298, 0.3249, 0.6549], ["O", 0.847, 0.6375, 0.6513], ["O", 0.3813, 0.6802, 0.9578], ["O", 0.7401, 0.69, 0.7738], ["O", 0.8786, 0.5645, 0.7662], ["O", 0.1699, 0.3915, 0.6519], ["O", 0.519, 0.6606, 0.6405], ["O", 0.0533, 0.7682, 0.9174], ["O", 0.2066, 0.8416, 0.9614], ["P", 0.5704, 0.0525, 0.7136], ["O", 0.2963, 0.98, 0.9139], ["P", 0.4814, 0.0525, 0.7766], ["O", 0.145, 0.5614, 0.7534], ["O", 0.9307, 0.9459, 0.7611], ["P", 0.3868, 0.7174, 0.9254], ["P", 0.5154, 0.5876, 0.6693], ["O", 0.5195, 0.476, 0.9613], ["Ti", 0.0824, 0.4232, 0.7281], ["O", 0.9875, 0.403, 0.7995], ["P", 0.8458, 0.1677, 0.685], ["P", 0.3551, 0.3952, 0.8292], ["Ti", 0.2677, 0.411, 0.8969], ["P", 0.006, 0.8866, 0.8368], ["O", 0.9735, 0.0059, 0.9602], ["O", 0.0059, 0.0355, 0.652], ["O", 0.466, 0.4381, 0.6564], ["Ti", 0.4839, 0.2808, 0.6773], ["O", 0.4527, 0.9731, 0.6503], ["O", 0.3786, 0.2101, 0.9611], ["O", 0.5449, 0.9122, 0.7038], ["O", 0.6845, 0.8403, 0.7411], ["O", 0.7674, 0.4978, 0.7143], ["O", 0.8211, 0.1783, 0.6531], ["P", 0.7981, 0.4459, 0.7434], ["P", 0.9326, 0.0264, 0.7902], ["O", 0.3978, 0.3426, 0.7653], ["O", 0.1755, 0.8233, 0.7504], ["P", 0.151, 0.5153, 0.6618], ["O", 0.6479, 0.1697, 0.9094], ["O", 0.9005, 0.1478, 0.85], ["Ti", 0.3071, 0.9549, 0.671], ["O", 0.0811, 0.4621, 0.8466], ["O", 0.3897, 0.6097, 0.9054], ["O", 0.1609, 0.8607, 0.6486], ["O", 0.4172, 0.6084, 0.6895], ["O", 0.8948, 0.3149, 0.9294], ["P", 0.7649, 0.8294, 0.7659], ["O", 0.7531, 0.8602, 0.6499], ["P", 0.4498, 0.3427, 0.9423], ["O", 0.0095, 0.4931, 0.6506], ["O", 0.8948, 0.6745, 0.9612], ["O", 0.9657, 0.173, 0.7871], ["P", 0.3799, 0.4038, 0.737]]}, "definitions": "The barrier for holes is the channel's valence edge less the insulator's, and that for electrons is the insulator's conduction edge less the channel's. By our own rule, the glass's valence edge passes over one filled level for every 20 anions, which in oxides usually puts it 0.2 to 0.7 eV under the highest, and with nitrogen can put it further. Its conduction edge passes over up to as many empty levels that are spread over fewer than ten atoms.", "run_times": ["r²SCAN and HSE06 on the channel's crystal (4 atoms): 11 s on 16 vCPUs (Intel Xeon).", "melt, quench and vibrations of the glass with PET-MAD, 6 runs (109 atoms): 1,399 to 1,584 s each on 4 vCPUs (AMD EPYC, Intel Xeon).", "r²SCAN relaxation of the glass in the DFT code, 6 runs (109 atoms): 301 to 1,093 s each on 16 vCPUs (AMD EPYC, Intel Xeon).", "levels of the glass in the DFT code, once with HSE06 and twice with dielectric-dependent PBE0, 6 runs (109 atoms): 375 to 1,435 s each on 16 vCPUs (AMD EPYC, Intel Xeon).", "melt and quench of the insulator on the channel with PET-MAD, 10 runs (286 atoms): 1,087 to 2,784 s each on 16 vCPUs (AMD EPYC, Intel Xeon).", "r²SCAN relaxation of the stack in the DFT code, 10 runs (376 atoms): 444 to 765 s each on 16 vCPUs (AMD EPYC, Intel Xeon)."]}